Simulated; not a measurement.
{"formula": "CdGaPS", "space_group": "R3m", "property": "band gap under pressure", "method": {"name": "r²SCAN, from cells of slightly less and more volume with the shape and atoms relaxed, at 0 K", "program": "dft", "known_error": "In our tests of r²SCAN on nine mostly stiff crystals without moments, the gap's dE/d ln V was on average 1.0 eV from the measured one and its dE/dP 7 meV per GPa, though a soft crystal's error per GPa can be many times that."}, "notes": ["The remaining notes are on the crystal's structure and ground state.", "The gap in r²SCAN is typically 20 to 30% too narrow, by our tests."], "structure": {"cell": {"a": 3.949, "c": 19.997}, "sites": [["Cd", "3a", 0, 0, 0], ["Ga", "3a", 0, 0, 0.4949], ["P", "3a", 0, 0, 0.1261], ["S", "3a", 0, 0, 0.6112]], "relaxed_in": "r²SCAN", "starting_structure": "a calculated one, made by putting other elements into a structure from the Materials Project or the Crystallography Open Database and relaxing it with the learned potential PET-OMat"}, "values": {"gap_slope_with_pressure_meV_per_GPa": 80.8, "gap_slope_with_log_volume_eV": -5.83, "least_direct_gap_slope_with_log_volume_eV": -5.83, "hydrostatic_bulk_modulus_GPa": 72.1}, "ground_state": {"method": "r²SCAN", "program": "dft", "energy_above_hull_meV_per_atom": 39, "band_gap_eV": 1.68, "magnetic_order": "none"}, "notes_on_the_results": {"notes": ["With 2% less and more volume (steps of 0.02 in ln V), and the shape and atoms relaxed, the pressure changes by +1.51 and −1.38 GPa, which is a bulk modulus of 72.1 GPa. Each 1% of volume changes a by 0.37% and c by 0.27%.", "The r²SCAN gap changes by +115 meV when squeezed and by −118 meV when stretched, so dE/d ln V is −5.83 eV and dE/dP is 80.8 meV per GPa.", "The gap stays direct, so the least direct gap has nearly the same slope."]}, "run_times": {"this_property": ["r²SCAN relaxation in a fixed cell, 5 runs (4 atoms, 500 k-points): from 5 s (1 step) to 16 s (4 steps) on 4 vCPUs (AMD EPYC), summing to 47 s.", "r²SCAN single point with band energies, 3 runs (4 atoms, 108 k-points, bands at 46 k-points): 4 to 5 s each on 4 vCPUs (AMD EPYC), summing to 14 s.", "Together these used 4.1 vCPU-minutes."]}}